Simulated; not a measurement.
{"formula": "SnS2", "space_group": "R-3m", "property": "spin–orbit splittings at the band edges", "method": {"name": "r²SCAN with spin–orbit coupling", "program": "dft", "known_error": "In our tests on 11 semiconductors with no atom heavier than tellurium, r²SCAN's split-off energies were typically 5% under the measured ones (in Carrier and Wei, arXiv:cond-mat/0403409), while its gaps are usually too narrow, and its spin splittings have had only one test against measurement (Sakano et al., arXiv:1205.3005)."}, "notes": ["The bands, and so the gap, were made self-consistent with spin–orbit coupling, with no atom moved.", "The crystal has an inversion, which with time reversal keeps every level twofold, so no band's spins are split.", "Coordinates of k are in the reciprocal axes of the conventional cell.", "The remaining notes are on the crystal's structure and ground state.", "A crystal with this formula and space group has been made, but this one began from another, predicted structure, and needn't have the same arrangement of atoms.", "The gap in r²SCAN+rVV10 is typically 20 to 30% too narrow, by our tests."], "structure": {"cell": {"a": 3.661, "c": 18.062}, "sites": [["Sn", "3a", 0, 0, 0], ["S", "6c", 0, 0, 0.2524]], "relaxed_in": "r²SCAN+rVV10", "starting_structure": "a calculated one from the Open Quantum Materials Database"}, "values": {"r²SCAN_gap_without_the_coupling_eV": 1.4, "r²SCAN_gap_with_the_coupling_eV": 1.41, "valence_top_at": "near k = (0.16, 0.16, 0.01)", "conduction_bottom_at": "zone-boundary point k = (0, 0.5, 1)", "valence_spin_splitting_meV": 0, "valence_spin_splitting_coefficient_α_eV_Å": 0, "conduction_spin_splitting_meV": 0, "conduction_spin_splitting_coefficient_α_eV_Å": 0}, "measured": ["Measured on SnS2 (2H, P-3m1): band gap 2.2 eV (indirect).", "Measured on SnS2 (hexagonal, P-3m1): band gap 2.22 eV (300 K).", "Measured on SnS2 (berndtite, P-3m1): band gap 2.1 eV."], "ground_state": {"method": "r²SCAN+rVV10", "program": "dft", "energy_above_hull_meV_per_atom": 0, "magnetic_order": "none"}, "notes_on_the_results": {"notes": ["Without the coupling, neither edge is a threefold level that lies clear of the other bands, so no split-off energy is given."]}, "run_times": {"this_property": ["r²SCAN single point, 2 runs (3 atoms): 5 s (196 k-points) and 6 s (500 k-points) on 4 vCPUs (AMD EPYC).", "r²SCAN single point with band energies, 2 runs (3 atoms, 196 k-points): 5 s (bands at 13 k-points) and 6 s (bands at 99 k-points) on 4 vCPUs (AMD EPYC).", "r²SCAN+SOC single point with band energies (3 atoms, 196 k-points, with a search for the band edges over many further k-points): 9 s on 4 vCPUs (AMD EPYC).", "Together these used 2.1 vCPU-minutes."]}}